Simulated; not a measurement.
{"formula": "Y6Ni2Cu", "space_group": "Immm", "property": "Bader charges", "method": {"name": "r²SCAN, with Bader's analysis of the density", "program": "our DFT code", "known_error": "In our tests on over 100 crystals, our DFT code's and VASP's mean charges of an element differed by 0.01 e in the median, and by about 0.3 e at most, in perchlorates, where our DFT code's match a calculation with all the electrons."}, "notes": ["Sites are numbered by element in the order of the structure's list, and are given only where an element's atoms differ by 0.05 e or more.", "A Bader charge is not an oxidation state: in a salt it's usually smaller, and in an alloy it also counts how the atoms share the space.", "Our own script averages the atoms' charges, and gives any maximum of the density on a bond between two like atoms of a non-metal or metalloid to those atoms.", "Electrons between the atoms, as in an electride, count as an atom's unless the density has a maximum there."], "values": {"mean_charges_e": {"Y": 1.04, "Ni": -1.97, "Cu": -2.3}, "charges_of_unlike_sites_e": {"Y1": 0.77, "Y2": 1.18, "Y3": 1.17, "Ni1": -2.01, "Ni2": -1.93, "Cu1": -2.38, "Cu2": -2.22}, "mean_basin_volumes_Å3": {"Y": 21.7, "Ni": 26.5, "Cu": 35.1}}, "structure": {"cell": {"a": 9.378, "b": 9.558, "c": 9.729}, "sites": [["Y", "8l", 0, 0.3133, 0.2432], ["Y", "8m", 0.1903, 0, 0.1722], ["Y", "8n", 0.2738, 0.3238, 0], ["Ni", "4g", 0, 0.1572, 0], ["Ni", "4i", 0, 0, 0.3835], ["Cu", "2b", 0, 0.5, 0.5], ["Cu", "2d", 0.5, 0, 0.5]], "relaxed_in": "r²SCAN", "starting_structure": "a calculated one from the Alexandria database"}, "ground_state": {"method": "r²SCAN", "program": "our DFT code", "energy_above_hull_meV_per_atom": 33, "magnetic_order": "none"}, "run_times": {"this_property": ["Our DFT code, r²SCAN single point with Bader charges (18 atoms, 6×6×6 k-mesh): 38 s on 16 vCPUs (AMD EPYC)."]}}